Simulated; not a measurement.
{"formula": "K4As3", "space_group": "Cmcm", "property": "refractive index and optical absorption", "method": {"name": "r²SCAN+rVV10 by independent particles, moved to HSE06's gap, without excitons, local fields, phonons or spin–orbit coupling", "program": "dft", "known_error": "We have no test on magnets, and in our tests on 54 other crystals with direct gaps over 1.2 eV, it missed the refractive index measured below the gap by 3% on average."}, "notes": ["The onsets share the error of HSE06's gap. We have no test on such magnets, and in our tests on 44 magnetic insulators of 3d metals HSE06 missed the measured gap by 0.7 eV on average.", "The remaining notes are on the crystal's structure and ground state.", "r²SCAN+rVV10 can choose the wrong magnetic order, or give one to a crystal that really has none."], "caution": "Some of these results are doubtful; see the notes after them.", "structure": {"cell": {"a": 5.062, "b": 11.524, "c": 15.437}, "sites": [["K", "4a", 0, 0, 0], ["K", "4c", 0, 0.0227, 0.25], ["K", "8f", 0, 0.3061, 0.1087], ["As", "4c", 0, 0.7225, 0.25], ["As", "8f", 0, 0.3891, 0.6178]], "relaxed_in": "r²SCAN+rVV10", "starting_structure": "a calculated one, made by putting other elements into a structure from the Materials Project or the Crystallography Open Database and relaxing it with the learned potential PET-OMat"}, "values": {"refractive_index_at_long_wavelengths": 2.93, "electronic_permittivity": 8.82, "refractive_index_at_589_nm": 1.79, "refractive_index_at_589_nm_by_polarisation": {"along a": 1.45, "along b": 2.65, "along c": 1.26}, "birefringence_at_long_wavelengths": 1.108, "birefringence_at_589_nm": 1.394, "abbe_number": null, "onset_of_direct_absorption_at_1_per_μm_eV": 0.83, "onset_above_band_gap_eV": 0.24, "onset_of_direct_absorption_at_10_per_μm_eV": 0.87, "direct_absorption_at_589_nm_per_μm": 6.3, "efficiency_of_an_ideal_solar_cell_0.5_μm_thick_by_direct_absorption_percent": 15.8}, "ground_state": {"method": "r²SCAN+rVV10", "program": "dft", "energy_above_hull_meV_per_atom": 6, "magnetic_order": "antiferromagnetic"}, "notes_on_the_results": {"notes": ["Every transition is moved up by 0.42 eV, which makes the least direct gap 0.63 eV, as in HSE06. The band gap in HSE06 is 0.59 eV, and without phonons nothing is absorbed between the two.", "The transition across r²SCAN+rVV10's least direct gap is forbidden or nearly so: its Kane energy 2|p|²/m is under 0.01 eV. No transition at that point up to 3.0 eV higher has a mean Kane energy of 1 eV.", "The polarisations' onsets lie close together: their spread, from where one reaches 1 per μm to where all do, is 0.06 eV.", "Up to 8 eV, the mean ε₂, smoothed by 0.1 eV, has peaks of 13 at 0.9 eV, 4.7 at 1.8 eV, 6.2 at 3.0 eV and 6.8 at 5.1 eV.", "Light of 589 nm lies above the direct gap, so the index there is the real part of a complex one, which we haven't tested and which can change fast with the wavelength. The mean index rises by 0.4215 from 656 to 486 nm, for an Abbe number of 1.9, which doesn't count, since the crystal absorbs at or near those wavelengths.", "The mean indices, the absorption, its onsets and the efficiency are from n and k averaged over the three principal polarisations, whose permittivities are the eigenvalues of the complex tensor. The electronic permittivity is the mean of those eigenvalues in the static limit, and so needn't be the mean index squared. At 589 nm the three polarisations have indices of 1.26, 1.45 and 2.65, and coefficients 4πk/λ of 14, 3.4 and 0.98 per μm. Where the polarisations differ much, a real film or powder can be far from their mean, depending on its grains' size and orientation.", "Sunlight (AM1.5G) offers 62.7 mA/cm² above the band gap of 0.59 eV, of which a film 500 nm thick on a mirror, with no reflection at its front, absorbs 53.7. With only the radiative loss of a perfect absorber with that gap, a film's efficiency would be 15.8%. That is as uncertain as the absorption near the edge.", "The shift exceeds the gap that it corrects, so the strength of the absorption near the edge is uncertain. Where that absorption is strong, the index is uncertain too, even at long wavelengths. In a magnet one shift for all transitions is crude, and those within an ion's own shell, which colour many such crystals, are missing. Local fields, which are strong in a molecule or a molecular ion, would lower the index most along its bonds, and can halve the birefringence.", "The remaining notes are on the crystal's structure and ground state.", "In r²SCAN+rVV10, a gap as narrow as this crystal's is often half the real one, or less."]}, "run_times": {"this_property": ["HSE06 single point with band energies, 2 runs (28 atoms, 8 k-points, spin-polarised): 80 s (bands at 6 k-points) and 85 s (bands at 5 k-points) on 32 vCPUs (Intel Xeon).", "r²SCAN+rVV10 single point with independent-particle optics (28 atoms, 120 k-points, 317 bands, k·p interpolation between the k-points, spin-polarised): 6.5 min on 16 vCPUs (AMD EPYC).", "r²SCAN+rVV10 single point with independent-particle optics (28 atoms, 120 k-points, 1 k-point for the optics, 37 empty bands, spin-polarised): 14 min on 16 vCPUs (Intel Xeon).", "Together these used 6.9 vCPU-hours."]}}